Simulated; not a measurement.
{"formula": "La3AgIn2", "space_group": "P4/mmm", "property": "magnetic moments under pressure", "method": {"name": "r²SCAN, from cells of slightly less and more volume with the shape and atoms relaxed, at 0 K", "program": "dft", "known_error": "In our tests of r²SCAN on three strongly magnetic metals, the net moment's fall with pressure was within 12% of the measured one in two of them, but three times too small in YFe₂, and in 29 crystals whose d ln m/d ln V was 1 or more, another meta-GGA found no magnetic order in half, and typically differed by a factor of two in the rest."}, "caution": "The crystal's structure or ground state is in some doubt; see the notes after the results.", "values": {"log_moment_slope_with_log_volume": 0.82, "hydrostatic_bulk_modulus_GPa": 49.8}, "structure": {"cell": {"a": 3.76, "c": 12.664}, "sites": [["La", "1a", 0, 0, 0], ["La", "2g", 0, 0, 0.3435], ["Ag", "1d", 0.5, 0.5, 0.5], ["In", "2h", 0.5, 0.5, 0.1747]], "relaxed_in": "r²SCAN", "starting_structure": "a calculated one from the Alexandria database"}, "ground_state": {"method": "r²SCAN", "program": "dft", "energy_above_hull_meV_per_atom": 19, "magnetic_order": "ferromagnetic", "kind_of_order_is_decided_in_this_method": false}, "notes_on_the_results": {"notes": ["With 2% less and more volume (steps of 0.02 in ln V), and the shape and atoms relaxed, in the same magnetic order, the pressure changes by +1.03 and −0.96 GPa, which is a bulk modulus of 49.8 GPa. Each 1% of volume changes a by 0.43% and c by 0.14%.", "The integral of the spin density's size, which is 0.14 μB per atom, changes by −1.93% when squeezed and by +1.34% when stretched, so d ln m/d ln V is 0.82. The net moment changes by +0.003 and 0.000 μB per formula unit.", "The remaining notes are on the crystal's structure and ground state.", "The magnetic order is undecided, since a rougher run with opposed spins, which are slight within the atomic spheres, ended near or below parallel spins and wasn't followed up. DFT often gives a metal weak moments that the real one lacks, so this one's may not be real."]}, "run_times": {"this_property": ["r²SCAN relaxation in a fixed cell, 5 runs (6 atoms, 484 k-points, spin-polarised): from 14 s (1 step) to 27 s (3 steps) on 16 vCPUs (AMD EPYC), summing to 1.8 min."]}}